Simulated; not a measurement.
{"formula": "NaZn2(HPO4)(PO4)", "space_group": "P-1", "property": "effective masses", "method": {"name": "r²SCAN without spin–orbit coupling or phonons, as the bare bands' conductivity masses, averaged over each edge's carriers at 300 K", "program": "The DFT code and BoltzTraP2 26.3.1", "known_error": "We have no test on bands as narrow as its holes', whose masses depend strongly on the functional, and whose real carriers often hop as small polarons, while in our tests the electrons' masses of 12 semiconductors were 8% off HSE06's."}, "notes": ["A carrier's mass is the harmonic mean over directions.", "The distance to the next band is the least at one k-point, among the states within 0.1 eV of the edge.", "Values are capped at 50 mₑ. A heavier mass is only rough, and the interpolation's noise can make it far too light.", "Coordinates of k are in the reciprocal axes of the conventional cell.", "The remaining notes are on the crystal's structure and ground state.", "The gap in r²SCAN is typically 20 to 30% too narrow, by our tests."], "structure": {"cell": {"a": 5.107, "b": 8.599, "c": 8.774, "alpha": 96.76, "beta": 100.57, "gamma": 106.01}, "sites": [["Na", "2i", 0.0881, 0.3126, 0.3073], ["Zn", "2i", 0.1729, 0.8826, 0.1071], ["Zn", "2i", 0.2759, 0.3874, 0.7386], ["H", "2i", 0.4164, 0.9292, 0.6244], ["P", "2i", 0.3436, 0.7436, 0.4194], ["P", "2i", 0.408, 0.25, 0.06], ["O", "2i", 0.0896, 0.5937, 0.3469], ["O", "2i", 0.2244, 0.1153, 0.1297], ["O", "2i", 0.2258, 0.2376, 0.8911], ["O", "2i", 0.2941, 0.814, 0.5834], ["O", "2i", 0.3078, 0.7719, 0.9487], ["O", "2i", 0.368, 0.8804, 0.3205], ["O", "2i", 0.3881, 0.3049, 0.551], ["O", "2i", 0.4394, 0.4133, 0.1619]], "relaxed_in": "r²SCAN", "starting_structure": "a measured one from the Crystallography Open Database"}, "values": {"electron_mass_mₑ": 0.52, "electron_masses_by_direction_mₑ": {"at 7° from [110]": 0.5, "at 25° from [1−10]": 0.51, "at 10° from the normal to the ab plane": 0.55}, "electron_density_of_states_mass_mₑ": 0.51, "effective_density_of_conduction_states_at_300_K_per_cm3": 9.2e+18, "conduction_bottom_at": "Γ", "distance_to_the_next_conduction_band_eV": 1.77, "hole_mass_mₑ": 7.4, "hole_masses_by_direction_mₑ": {"at 10° from the normal to the ac plane": 4.2, "along a": 6.9, "normal to the ab plane": "over 50"}, "hole_density_of_states_mass_mₑ": 9.9, "effective_density_of_valence_states_at_300_K_per_cm3": 7.8e+20, "valence_top_at": "near k = (−0.37, 0.29, 0.4)", "distance_to_the_next_valence_band_eV": 0.02}, "ground_state": {"method": "r²SCAN", "program": "dft", "energy_above_hull_meV_per_atom": 0, "magnetic_order": "none"}, "notes_on_the_results": {"notes": ["Holes, whose edge lies at a point near k = (−0.37, 0.29, 0.4): 4.15 mₑ at 10° from the normal to the ac plane, 6.90 along a and 57 normal to the ab plane, with a harmonic mean of 7.44. Their density-of-states mass, with all bands and valleys, is 9.86 mₑ. At the edge's own wavevector, the next band lies 0.16 eV lower. Among the states within 0.1 eV of the edge, that vertical distance falls to about 0.02 eV."]}, "run_times": {"this_property": ["r²SCAN single point with band energies, 6 runs (28 atoms, 36 k-points): from 11 s (bands at 1 k-point) to 31 s (bands at 294 k-points) on 16 vCPUs, summing to 2.1 min.", "BoltzTraP2, band interpolation and Boltzmann transport (28 atoms, 7 bands, 598 irreducible k-points): 7 s on 4 vCPUs (Intel Xeon).", "Together these used 35 vCPU-minutes."]}}